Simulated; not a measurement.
{"formula": "Cu4O(PO4)2", "space_group": "P-1", "property": "band gap and magnetic moments under pressure", "method": {"name": "r²SCAN, from cells of slightly less and more volume with the shape and atoms relaxed, at 0 K", "program": "dft", "known_error": "In our tests of r²SCAN on nine mostly stiff crystals without moments, the gap's dE/d ln V was on average 1.0 eV from the measured one and its dE/dP 7 meV per GPa, though a soft crystal's error per GPa can be many times that, and those tests say nothing of a magnet's slopes."}, "notes": ["The remaining notes are on the crystal's structure and ground state.", "r²SCAN can choose the wrong magnetic order, or give one to a crystal that really has none."], "caution": "Some of these results are doubtful; see the notes after them.", "values": {"gap_slope_with_pressure_meV_per_GPa": null, "gap_slope_with_log_volume_eV": null, "least_direct_gap_slope_with_log_volume_eV": null, "log_moment_slope_with_log_volume": 0.04, "hydrostatic_bulk_modulus_GPa": 70.4}, "structure": {"cell": {"a": 6.252, "b": 7.567, "c": 8.038, "alpha": 99.77, "beta": 112.16, "gamma": 97.9}, "sites": [["Cu", "2i", 0.0898, 0.3778, 0.2393], ["Cu", "2i", 0.1494, 0.8815, 0.5876], ["Cu", "2i", 0.3434, 0.8253, 0.0635], ["Cu", "2i", 0.3876, 0.6076, 0.7601], ["P", "2i", 0.1281, 0.239, 0.8481], ["P", "2i", 0.5003, 0.284, 0.5777], ["O", "2i", 0.0131, 0.0856, 0.6656], ["O", "2i", 0.0203, 0.7735, 0.0372], ["O", "2i", 0.1488, 0.4296, 0.8065], ["O", "2i", 0.2016, 0.776, 0.7971], ["O", "2i", 0.2476, 0.2925, 0.4628], ["O", "2i", 0.3488, 0.7199, 0.537], ["O", "2i", 0.3715, 0.2078, 0.9704], ["O", "2i", 0.383, 0.5312, 0.2641], ["O", "2i", 0.4914, 0.8756, 0.328]], "relaxed_in": "r²SCAN", "starting_structure": "a measured one from the Crystallography Open Database"}, "ground_state": {"method": "r²SCAN", "program": "dft", "energy_above_hull_meV_per_atom": 11, "band_gap_eV": 1.31, "magnetic_order": "antiferromagnetic"}, "notes_on_the_results": {"notes": ["With 2% less and more volume (steps of 0.02 in ln V), and the shape and atoms relaxed, in the same magnetic order, the pressure changes by +1.56 and −1.25 GPa, which is a bulk modulus of 70.4 GPa. Each 1% of volume changes a by 0.11%, b by 0.65% and c by 0.25%, and the angles too.", "The r²SCAN gap changes by +6 meV when squeezed and by −20 meV when stretched. Those make no single slope. The squeezed side alone gives a dE/d ln V of −0.31 eV and the stretched side −0.98, and neither counts as a result.", "The least direct gap changes by −3 meV when squeezed and by −22 meV when stretched. Those make no single slope. The squeezed side alone gives a dE/d ln V of 0.14 eV and the stretched side −1.09, and neither counts as a result.", "The integral of the spin density's size, which is 0.25 μB per atom, changes by −0.13% when squeezed and by +0.02% when stretched, so d ln m/d ln V is 0.04.", "The remaining notes are on the crystal's structure and ground state.", "Without a U, the gap in r²SCAN of a compound with moments on an open d shell can be several times too narrow."]}, "run_times": {"this_property": ["r²SCAN relaxation in a fixed cell, 11 runs (60 atoms, 72 k-points, spin-polarised): from 85 s (2 steps) to 4.1 min (7 steps) on 16 vCPUs (AMD EPYC), summing to 32 min.", "r²SCAN single point with band energies, 3 runs (60 atoms, 72 k-points, bands at 53 k-points, spin-polarised): 1.7 to 2.8 min each on 16 vCPUs (AMD EPYC), summing to 6.5 min.", "Together these used 10 vCPU-hours."]}}